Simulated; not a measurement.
{"formula": "V3W", "space_group": "Immm", "property": "orbital make-up of the electronic states", "method": {"name": "r²SCAN, with Löwdin's projections of the states", "program": "our DFT code", "known_error": "In our tests on 61 crystals, our DFT code and VASP agreed within 0.05 eV on a centre and 1 point on a share nine times in ten, but another choice of orbitals often changes a share by 10 to 60% of itself, and typically moves a centre by 0.1 eV, or by 0.3 for an early metal's d and 0.7 for a metal's p."}, "notes": ["Our DFT code projects the states on free atoms' orbitals, made orthogonal by Löwdin's method, and our own script averages over energy, so counts and shares are approximate.", "A shell's centre is the mean energy of the middle 80% of its filled states, over all its element's atoms, and its marks are the means around their 10% and 90% points. Its count includes its share of the bonds, so a formally empty shell has one too.", "Energies are from the Fermi level, and states are counted down to −17 eV. A shell may have gaps between its marks, so its centre is a mean and needn't be a level. Weight in a distant band can pull a mark far out, and the centre too.", "Densities of states are of both spins, and are converged to about 5%, except beside narrow peaks and in dips. Those at the Fermi level are averaged over about 0.1 eV, so beside a steep edge they take in its tail.", "The rest of the states lies in shells that aren't named, such as most elements' outer s, or in no orbital, as between the atoms. Most metals' empty p shells aren't projected on, so their neighbours' counts and shares take in part of that weight.", "These states are calculated without spin–orbit coupling, which would split W 5d."], "structure": {"cell": {"a": 3.038, "b": 4.304, "c": 8.511}, "sites": [["V", "2a", 0, 0, 0], ["V", "4j", 0.5, 0, 0.2517], ["W", "2c", 0.5, 0.5, 0]], "relaxed_in": "r²SCAN", "starting_structure": "a calculated one, made by putting other elements into a structure from the Materials Project or the Crystallography Open Database and relaxing it with the learned potential PET-OMat"}, "values": {"filled_shells": {"V 3d": {"electrons_per_atom": 4.0, "centre_eV": -1.42, "lower_mark_eV": -3.3, "upper_mark_eV": -0.3}, "W 5d": {"electrons_per_atom": 5.1, "centre_eV": -2.21, "lower_mark_eV": -3.7, "upper_mark_eV": -0.6}}, "states_at_the_fermi_level_per_eV_per_atom": 1.27, "mean_states_per_eV_per_atom_in_ranges_from_the_fermi_level": {"−1.5 to 0 eV": 1.59, "−0.3 to 0 eV": 1.46, "0 to 0.3 eV": 1.11, "0 to 1.5 eV": 0.63}, "shares_at_the_fermi_level_percent": {"V 3d": 78, "W 5d": 9, "the rest": 12}, "states_at_the_fermi_level_per_eV_per_atom_of_its_element": {"V 3d": 1.32, "W 5d": 0.48}}, "ground_state": {"method": "r²SCAN", "program": "our DFT code", "energy_above_hull_meV_per_atom": 4, "magnetic_order": "none"}, "notes_on_the_results": {"notes": ["Within 1.5 eV of the Fermi level the density of states, per eV and atom and averaged over about 0.1 eV, is highest (1.85) at −0.45 eV. It stays above half of that from −1.98 to +0.28 eV. Within 1.5 eV of the Fermi level it is lowest (0.42) at +0.70 eV."]}, "run_times": {"this_property": ["Our DFT code, r²SCAN single point with density of states (4 atoms, 12×12×12 k-mesh, 23×23×23 k-mesh for the density of states): 14 s on 16 vCPUs (AMD EPYC)."]}}